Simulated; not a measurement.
{"fragment": "AlH3(N(CH3)3)", "formula": "AlC3H12N", "covered_by": "Cl*, 14 in the cell, or 10.0 a nm²", "face": "Al₃Ti(110)", "about": "Part of a network of reactions for the thermal atomic layer deposition of Al3Ti on itself. The slab was cut from the crystal at rev-vdW-DF2's lattice (a = 3.833, c = 8.610 Å), and is 8.1 Å thick, with its lowest 57% of atoms held and Al outermost. In rev-vdW-DF2 it had the lowest surface energy of 23 endings of 9 low-index faces that aren't polar, each in its smallest cell, at chemical potentials midway between those of the film's equilibria with its two neighbouring solids. In rev-vdW-DF2's tests of this slab with Cl, CO and an adatom, a finer k-mesh than the energies' moved an energy of adsorption by up to 0.03 eV (1.9%), a wider cell (where the site was the same) by 0.007 eV (0.5%), and more held layers by 0.07 eV (4.5%), where the percentages are of those energies' mean size.", "method": "Plane-wave PAW DFT in our DFT code. rev-vdW-DF2 made the structures and vibrations, from starts that learned potentials proposed, and r²SCAN+rVV10, optB88-vdW and RPBE are single points on those structures. optB88-vdW is close kin to rev-vdW-DF2, so their agreement shows little. RPBE has no dispersion, so it binds large fragments too weakly, to the slab and to each other. A star marks what is adsorbed. Energies are electronic, with no zero-point energy unless they say so. PET-MAD ran with D3 dispersion. The slab is Al66Ti18, with its lowest 48 atoms held, in a cell of 1.40 nm² by 30 Å, with a dipole correction. Its k-mesh is 2×2 shifted for structures and 3×3 shifted for energies, which are extrapolated from a Gaussian smearing of 0.2 eV. Each energy had a search for lower electronic states. rev-vdW-DF2's also tested for a magnet, and the other methods have spin only where it found one. In a bond or a structure the slab's atoms are marked (s) and the layer's (l), and z is from the slab's highest atom under the layer alone. Atoms count as bonded within 1.22 times the sum of their covalent radii plus 0.1 Å, and hollows of different stacking aren't told apart. Wavenumbers are with the slab held still, so by the reduced mass the stretch of a bond to one of its atoms is too low, by up to about half where that atom is much the lighter. The layer is held still too, so the stretch of a heavy atom's bond to one of its light atoms can be several times too low. The layer's copies are spectators, and whatever the equation names is added to them. Every structure has that same count, which stay whole on the slab but are arranged anew, and its energy is taken against the layer alone, as its own search arranged it, which needn't be the lowest way. What is added can squeeze the spectators into the rest of a small cell, which can cost more than on a wide face at this coverage. Only a metal atom that is added, bare or in a complex, may bond to spectators, and not if one of its ligands is their like. Any other bond to one counts as another species, and so as another step. Whether such a layer would form, or last at a process's temperature, isn't tested here.", "the_layer_alone_in_rev-vdW-DF2": {"copies_by_their_bonds": {"Cl to 2 Al": 10, "Cl to 2 Al and 1 Ti": 4}, "it_rebuilds_the_face": "It moves atoms of the slab by up to about 1.5 Å."}, "known_errors": ["Against 9 binding energies of H, O and small molecules on Ru, Rh and Ir, derived from measurements, the mean absolute error was 0.33 eV (29% of the mean size) in rev-vdW-DF2, 0.49 (43%) in r²SCAN+rVV10, 0.33 (29%) in optB88-vdW and 0.29 (25%) in RPBE. In rev-vdW-DF2, all of them were too strong. RPBE's error is mostly that of NH₃ and two alkanes, which it binds too weakly or not at all. In rev-vdW-DF2, 7 differences between them of over 0.2 eV (0.61 on average) were 25% off, and 100% had the right sign. So rev-vdW-DF2 missed our pass mark (0.2 eV and 25%, with differences under 50% off and 85% right in sign). Trends between faces are barely tested. No measured case had a halogen, a precursor or a large ligand, or was on Mo or a compound.", "In all 26 whole reactions that were checked against tabulated enthalpies (of metal halides, carbonyls and RuO₄), all four methods put the way from the gaseous precursor to the film too far uphill, by a mean 1.6 to 1.9 eV a molecule (47% to 57% of the mean size). Their spread doesn't show this error, and how it's shared among the steps is unknown.", "That check is of clean faces. Among spectators only two values were checked, water's binding among O on Ru and CO's barrier to burning among O on Rh (with 0.44 of a layer, against the measured 0.5), and the mean absolute error was 0.18 eV (20% of the mean size) in rev-vdW-DF2, 0.33 (37%) in r²SCAN+rVV10, 0.18 (21%) in optB88-vdW and 0.27 (30%) in RPBE. These are too few for a pass.", "A lower arrangement may exist. A fragment that is no step's reactant has seldom had such a start.", "Of 161 random states and tops on covered faces, a search twice as long from another seed found one lower by over 0.1 eV for 29 (18%), by 1.12 eV at most, and only a higher one for 25. It found one for 1 of the 2 that had none.", "In 14 random cases with no spin in the narrower cells, VASP's r²SCAN+rVV10 gave the saddles' heights over their two ends within 0.008 eV of this program's on average (1.0% of their mean size), and 0.04 eV at worst."], "search": "The learned potential PET-MAD relaxed 112 starts, and then 160 changes to the lowest. The starts brought the free molecule down onto the layer or into a hole in it, or took its poses from the clean face, so a lower form may lie behind a barrier. One more lay on top of the layer, with its bonds held until DFT took over. Some were set aside, as one of the slab's atoms left its site (34 starts); a spectator rose out of contact with the slab (7 starts); it broke up (4 starts). Another learned potential relaxed the lowest again. DFT relaxed 5 of the proposed structures.", "reaction": "AlH3(N(CH3)3)(g) → AlH3(N(CH3)3)*", "its_energy_eV": {"covered": {"rev-vdW-DF2": -1.4, "r²SCAN+rVV10": -1.45, "optB88-vdW": -1.52, "RPBE": 0.23, "range": "1.75 eV, 152% of their mean size (0.12 eV without RPBE)", "signs": "differ, but only by RPBE's"}, "clean": {"rev-vdW-DF2": -1.46, "r²SCAN+rVV10": -1.67, "optB88-vdW": -1.39, "RPBE": -0.62}}, "rise_from_the_clean_face_eV": {"rev-vdW-DF2": 0.06, "r²SCAN+rVV10": 0.23, "optB88-vdW": -0.14, "RPBE": 0.86, "range": "1.00 eV, 310% of their mean size (0.37 eV without RPBE)", "signs": "differ"}, "entrance": "PET-MAD pressed the molecule through the layer onto the slab and lifted it off in several ways, and DFT relaxed only the highest point of the lowest one or two, with the height of its centre held and springs that keep its bonds from stretching far, which can raise it. A point whose layer then moved by over 0.8 Å is passed over, so the easiest way in may be lower. It lay 4.0 Å from the slab, and at -0.21 eV against the free molecule in rev-vdW-DF2. So no clear barrier over the gas was seen, but the potential may hide one further in. The layer moved by up to 0.7 Å in that relaxation, so a point further in may lie higher.", "in_rev-vdW-DF2": {"bonded": "Al to 2 Al and 1 Ti; H to 1 Al and 1 Ti; H to 1 Al (×2); Al to a spectator's Cl", "bonded_on_the_clean_face": "Al to 4 Al and 1 Ti; H to 1 Al (×3)", "bonds_to_the_slab_Å": {"Al1–Al(s)": [2.74, 3.09], "Al1–Ti(s)": [3.0], "H15–Ti(s)": [1.82], "H15–Al(s)": [1.99], "H16–Al(s)": [1.77], "H17–Al(s)": [1.78]}, "own_bonds_Å": {"Al1–N6": 2.12, "C2–N6": 1.49, "N6–C7": 1.49, "N6–C11": 1.49, "Al1–H15": 1.82, "Al1–H16": 1.73, "Al1–H17": 1.76}, "bader_charge_e": -0.25, "bader_charges_e": {"Al1": 2.18, "C2": 0.27, "N6": -1.12, "C7": 0.27, "C11": 0.26}, "work_function_eV": {"the_layer_alone": 5.12, "with_it": 4.27}, "wavenumbers_cm-1": "93 95 114 131 167 204 259 272 274 290 317 327 413 433 504 555 594 664 795 847 967 973 1036 1082 1083 1129 1212 1219 1222 1232 1289 1328 1391 1395 1428 1430 1433 1435 1457 1459 1464 1506 2936 2938 2941 3021 3022 3034 3063 3067 3077", "to_the_nearest_spectators_Å": ["Al1–Cl(l) 2.33", "H9–Cl(l) 2.53", "H5–Cl(l) 2.62"], "structure_Å": "Al1 0.00 0.00 0.80; C2 -0.11 -1.30 3.49; H3 0.25 -1.38 4.53; H4 -1.20 -1.17 3.50; H5 0.15 -2.21 2.95; N6 0.52 -0.12 2.84; C7 0.16 1.10 3.63; H8 0.66 1.03 4.62; H9 0.52 1.99 3.11; H10 -0.92 1.15 3.77; C11 2.00 -0.27 2.89; H12 2.47 0.62 2.47; H13 2.32 -0.39 3.94; H14 2.30 -1.17 2.33; H15 -1.13 -0.70 -0.44; H16 1.03 1.39 0.74; H17 0.72 -1.61 0.72; Ti(s) -0.64 -0.21 -2.13; Al(s) 0.82 1.98 -0.92; Al(s) 0.88 -2.48 -0.83; Al(s) -1.91 -2.46 -0.95; Cl(l) -1.97 1.09 1.39; Cl(l) 2.29 3.63 2.32; Cl(l) 2.07 -3.83 2.18"}, "doubts": ["Some of these results are doubtful; see the notes after them."], "notes_on_the_results": {"doubts": ["AlH3(N(CH3)3)*, with the layer, moves an atom of the slab by about 1.99 Å, so it doesn't simply lie on the face as that was cut.", "In rev-vdW-DF2 1 of 5 starts of AlH3(N(CH3)3)* didn't stay as they were. The lowest of those became AlH2(N(CH3)3)* + H*, 0.98 eV above the given state, which may be short-lived.", "On PET-MAD 14 of 112 starts of AlH3(N(CH3)3)* broke up, so it may split where it reaches the slab, as most of those starts put it in a ready hole in the layer. Its state is only the lowest that stayed whole."]}, "run_times": ["a search for a fragment's layers with the learned potential PET-MAD (108 atoms): 3,457 s on 16 vCPUs (AMD EPYC).", "anneals by molecular dynamics, and relaxations with a learned potential, and not DFT (98 atoms): 117 s on one shared H100.", "relaxations with a learned potential, and not DFT, 2 runs (98 to 115 atoms): 2 to 3 s each on one shared H100.", "rev-vdW-DF2 relaxation of a slab in our DFT code, 8 runs (98 to 115 atoms): 88 to 831 s each on 16 vCPUs (AMD EPYC, Intel Xeon).", "rev-vdW-DF2 single point on a slab in our DFT code, with a search for lower electronic states, 5 runs (98 to 115 atoms): 26 to 743 s each on 16 vCPUs (AMD EPYC, Intel Xeon).", "a search for a fragment's poses with the learned potential PET-MAD (101 atoms): 839 s on 16 vCPUs (AMD EPYC).", "a search for a fragment's poses among spectators with the learned potential PET-MAD (115 atoms): 4,428 s on 16 vCPUs (Intel Xeon).", "r²SCAN+rVV10 single point on a slab in our DFT code, with a search for lower electronic states, 3 runs (98 to 115 atoms): 245 to 276 s each on 16 vCPUs (AMD EPYC, Intel Xeon).", "optB88-vdW single point on a slab in our DFT code, with a search for lower electronic states, 3 runs (98 to 115 atoms): 100 to 180 s each on 16 vCPUs (Intel Xeon).", "RPBE single point on a slab in our DFT code, with a search for lower electronic states, 3 runs (98 to 115 atoms): 42 to 95 s each on 16 vCPUs (AMD EPYC, Intel Xeon).", "rev-vdW-DF2 force constants of an adsorbate by finite differences in our DFT code, 3 runs (115 atoms): 417 to 952 s each on 16 vCPUs (AMD EPYC, Intel Xeon).", "rev-vdW-DF2 relaxation with a molecule's height held in our DFT code, with the learned potential PET-MAD choosing the steps, 2 runs (115 atoms): 171 to 340 s each on 16 vCPUs (Intel Xeon)."]}